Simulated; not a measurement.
{"fragment": "SiHF2", "formula": "SiHF2", "face": "Ti₅Si₃(0001)", "about": "Part of a network of reactions for the thermal atomic layer deposition of Ti5Si3 on itself. The slab was cut from the crystal at rev-vdW-DF2's lattice (a = 7.444, c = 5.105 Å), and is 7.7 Å thick, with its lowest 53% of atoms held and Si and Ti outermost. In rev-vdW-DF2 it had the lowest surface energy of 13 endings of 3 low-index faces that aren't polar, each in its smallest cell, at chemical potentials midway between those of the film's equilibria with its two neighbouring solids. It's a magnet in rev-vdW-DF2, with up to 0.3 μB on an atom, and the learned potentials that proposed its structures take no spin. In rev-vdW-DF2's tests of this slab with Cl, CO and an adatom, a finer k-mesh than the energies' moved an energy of adsorption by up to 0.005 eV (0.2%), and more held layers by 0.08 eV (3.8%), where the percentages are of those energies' mean size. The moments lie in the slab's held underside, and the calculated crystal has none. They vary by a few μB a cell with the method and the k-mesh, at little cost in energy. r²SCAN+rVV10 would make the clean slab a stronger magnet, and 10 meV an atom lower than without spin, but that state isn't used.", "method": "Plane-wave PAW DFT. rev-vdW-DF2 made the structures and vibrations, from starts that learned potentials proposed, and r²SCAN+rVV10, optB88-vdW and RPBE are single points on those structures. optB88-vdW is close kin to rev-vdW-DF2, so their agreement shows little, and RPBE has no dispersion, so it binds large fragments too weakly. A star marks what is adsorbed. Each fragment is alone in its cell on a clean face, where a film that grows is crowded and rough. Energies are electronic, with no zero-point energy unless they say so. The slab is Ti54Si36, with its lowest 48 atoms held, in a cell of 1.44 nm² by 25 Å, with a dipole correction. Its k-mesh is 2×2 shifted for structures and 3×3 shifted for energies, which are extrapolated from a Gaussian smearing of 0.2 eV. Each energy had a search for lower electronic states. rev-vdW-DF2's also tested for a magnet, and the other methods have spin only where it found one. Free molecules and solids were relaxed in rev-vdW-DF2 too, in cells and meshes of their own, and each method has one cutoff for them and the slab. Atoms count as bonded within 1.22 times the sum of their covalent radii plus 0.1 Å, and hollows of different stacking aren't told apart. Wavenumbers are with the slab held still, so by the reduced mass the stretch of a bond to one of its atoms is too low, by up to about half where that atom is much the lighter.", "search": "The learned potential PET-MAD relaxed 112 starts, which were made by docking it at random sites. It then tried 64 changes to the lowest. Another learned potential relaxed 144 more starts. DFT relaxed 2 of the proposed structures.", "known_errors": ["Against 9 binding energies of H, O and small molecules on Ru, Rh and Ir, derived from measurements, the mean absolute error was 0.33 eV (29% of the mean size) in rev-vdW-DF2, 0.49 (43%) in r²SCAN+rVV10, 0.33 (29%) in optB88-vdW and 0.29 (25%) in RPBE. In rev-vdW-DF2, all of them were too strong. RPBE's error is mostly that of NH₃ and two alkanes, which it binds too weakly or not at all. In rev-vdW-DF2, 7 differences between them of over 0.2 eV (0.61 on average) were 25% off, and 100% had the right sign. So rev-vdW-DF2 missed our pass mark (0.2 eV and 25%, with differences under 50% off and 85% right in sign). Trends between faces are barely tested. No measured case had a halogen, a precursor or a large ligand, or was on Mo or a compound.", "A random 75 early fragments were searched again, about three times as hard and from another seed. In rev-vdW-DF2 that found a state over 0.1 eV lower (3% of a mean formation energy) in 6 of them, by at most 0.8 eV. The larger ones among them had had about 50 to 65 starts on PET-MAD, where later ones have 112."], "first_starts_that_became_something_else_on_PET-MAD": {"SiHF* + F*": 7, "SiF2* + H*": 7}, "formation_energy_eV": {"reaction": "2 HF(g) + SiH4(g) → SiHF2* + 2.5 H2(g)", "rev-vdW-DF2": -4.34, "r²SCAN+rVV10": -4.58, "optB88-vdW": -4.38, "RPBE": -3.41, "range": "1.17 eV, 28% of their mean size (0.24 eV without RPBE)", "signs": "agree"}, "in_rev-vdW-DF2": {"bonded": "Si to 3 Ti; H to 1 Ti; F to 1 Ti", "bonds_to_the_slab_Å": {"Si2–Ti(s)": [2.5, 2.65, 2.67], "H3–Ti(s)": [1.99], "F4–Ti(s)": [2.25]}, "own_bonds_Å": {"F1–Si2": 1.61, "Si2–H3": 1.58, "Si2–F4": 1.69}, "bader_charge_e": -0.82, "bader_charges_e": {"F1": -0.85, "Si2": 1.55, "H3": -0.65, "F4": -0.86}, "work_function_eV": {"clean": 4.54, "with_it": 4.81}, "d_band_centre_of_the_bonded_atoms_when_clean_eV": 0.95, "moment_of_the_cell_μB": {"clean": 2.07, "with_it": 3.17}, "largest_move_of_a_slab_atom_Å": 0.15, "wavenumbers_cm-1": "82 102 139 177 205 275 342 626 655 834 1108 1665", "poses_and_their_eV_above_it_on_the_structures_mesh": [["Si to 3 Ti; H to 1 Ti; F to 1 Ti", 0.0], ["F to 1 Ti (×2); Si to 3 Ti", 0.14]], "structure_Å": "F1 0.00 0.00 2.96; Si2 0.77 -0.58 1.67; H3 2.24 0.01 1.84; F4 0.89 -2.21 2.14; Ti(s) 0.64 -2.57 -0.08; Ti(s) -0.89 0.22 -0.25; Ti(s) 2.27 0.28 -0.14"}, "doubts": ["Some of these results are doubtful; see the notes after them."], "notes_on_the_results": {"doubts": ["It has no spin in r²SCAN+rVV10, which would make the slab a stronger magnet. Its energy includes rev-vdW-DF2's change with spin less the clean slab's, of -0.02 eV.", "It had the program's warning on its electronic state: unconfirmed state."]}, "run_times": ["a search for a fragment's poses with the learned potential PET-MAD (94 atoms): 571 s on 16 vCPUs (AMD EPYC).", "relaxations with a learned potential, and not DFT (94 atoms): 19 s on one shared H100.", "rev-vdW-DF2 relaxation of a slab, 3 runs (90 to 94 atoms): 360 to 824 s each on 16 vCPUs (AMD EPYC, Intel Xeon).", "rev-vdW-DF2 single point on a slab, with a search for lower electronic states, 5 runs (90 to 94 atoms): 38 to 9,352 s each on 16 vCPUs (AMD EPYC, Intel Xeon).", "r²SCAN+rVV10 single point on a slab, with a search for lower electronic states, 2 runs (90 to 94 atoms): 304 to 334 s each on 16 vCPUs (AMD EPYC, Intel Xeon).", "optB88-vdW single point on a slab, with a search for lower electronic states, 2 runs (90 to 94 atoms): 822 to 889 s each on 16 vCPUs (AMD EPYC, Intel Xeon).", "RPBE single point on a slab, with a search for lower electronic states, 2 runs (90 to 94 atoms): 1,175 to 1,476 s each on 16 vCPUs (AMD EPYC).", "rev-vdW-DF2 force constants of an adsorbate by finite differences in the DFT code (94 atoms): 1,534 s on 16 vCPUs (Intel Xeon)."]}